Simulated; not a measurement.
{"formula": "Ru7B3", "space_group": "P6_3mc", "property": "phonon spectrum", "method": {"name": "harmonic phonons by finite displacements in r²SCAN", "program": "The DFT code for the forces and phonopy 4.13 for the interpolation, with our own scripts for the force constants and sums", "known_error": "In our tests on crystals that r²SCAN makes metals without moments, the entropy at 298 K was typically 2% from the measured one and at worst 13% too low (13 crystals), the highest optical frequency at Γ, without any longitudinal shift, typically 4% and at worst 14% (14), and the zone's boundary wasn't tested."}, "notes": ["The force constants are from frozen waves at 6 distinct wavevectors, on a superlattice that is at least 14 Å across.", "The electrons are smeared by 0.15 eV, which weakens any anomaly that comes from the Fermi surface.", "The sums over the modes are given whether or not the crystal survives to each temperature, and leave out anharmonicity, thermal expansion and the electrons' part.", "The k-points can move a metal's low modes far: in our tests a denser mesh raised one by half in one metal, and made a large imaginary one real in another.", "An instability that the Fermi surface causes between the calculated wavevectors could be missed, as could a weak one to a uniform strain.", "The Debye temperature is that of a Debye spectrum with the same mean frequency, and can lie far from the usual one, which rests on the sound waves.", "The dispersion's lines are in the reciprocal axes of the conventional cell, and run from Γ up to the wave that doubles the primitive cell. A point with * is interpolated, which is least sure for the lowest branches, and can make a real mode imaginary."], "values": {"has_imaginary_modes": false, "highest_frequency_cm-1": 650, "optical_frequencies_at_gamma_cm-1": [108, 108, 110, 110, 119, 127, 128, 128, 132, 134, 146, 146, 151, 151, 156, 156, 159, 176, 183, 183, 183, 188, 188, 188, 190, 190, 197, 202, 207, 209, 210, 210, 215, 215, 228, 228, 239, 239, 270, 427, 443, 443, 443, 457, 457, 471, 471, 485, 497, 497, 512, 598, 598, 609, 609, 638, 650], "frequencies_at_zone_boundary_cm-1": {"M": [75, 77, 78, 79, 112, 115, 117, 121, 125, 130, 132, 132, 142, 143, 146, 148, 163, 163, 164, 168, 169, 171, 173, 175, 179, 186, 187, 190, 193, 194, 198, 199, 202, 214, 215, 215, 219, 224, 224, 250, 252, 266, 436, 437, 455, 457, 469, 469, 471, 472, 476, 478, 494, 500, 602, 604, 604, 616, 635, 636], "A": [99, 99, 99, 99, 110, 110, 127, 127, 127, 127, 135, 135, 135, 135, 148, 148, 154, 154, 159, 159, 176, 176, 176, 176, 183, 183, 183, 183, 185, 185, 199, 199, 215, 215, 215, 215, 230, 230, 230, 230, 232, 232, 435, 435, 447, 447, 447, 447, 489, 489, 496, 496, 496, 496, 604, 604, 604, 604, 647, 647], "L": [103, 103, 108, 108, 116, 116, 122, 122, 129, 129, 130, 130, 143, 143, 159, 159, 161, 161, 162, 162, 167, 167, 173, 173, 184, 184, 186, 186, 192, 192, 202, 202, 208, 208, 212, 212, 226, 226, 234, 234, 238, 238, 442, 442, 453, 453, 455, 455, 482, 482, 482, 482, 496, 496, 605, 605, 612, 612, 640, 640]}, "dispersion_cm-1": {"(ζ, 0, 0)": {"ζ = 0": [0, 0, 0, 108, 108, 110, 110, 119, 127, 128, 128, 133, 134, 146, 146, 151, 151, 156, 156, 159, 176, 183, 183, 183, 188, 188, 188, 190, 190, 197, 202, 207, 209, 210, 210, 215, 215, 228, 228, 239, 239, 270, 427, 443, 443, 443, 457, 457, 471, 471, 485, 497, 497, 512, 598, 598, 609, 609, 638, 650], "ζ = 1/4*": [38, 42, 82, 101, 106, 108, 113, 125, 125, 128, 128, 131, 133, 142, 145, 148, 155, 160, 160, 166, 174, 175, 177, 182, 186, 186, 189, 189, 194, 196, 200, 202, 206, 213, 213, 214, 217, 223, 226, 245, 247, 268, 430, 441, 449, 450, 460, 463, 471, 472, 482, 490, 495, 507, 599, 601, 607, 612, 636, 645], "ζ = 1/2": [75, 77, 78, 79, 112, 115, 117, 121, 125, 130, 132, 132, 142, 143, 146, 148, 163, 163, 164, 168, 169, 171, 173, 175, 179, 186, 187, 190, 193, 194, 198, 199, 202, 214, 215, 215, 219, 224, 224, 250, 252, 266, 436, 437, 455, 457, 469, 469, 471, 472, 476, 478, 494, 500, 602, 604, 604, 616, 635, 636]}, "(ζ, ζ, 0)": {"ζ = 0": [0, 0, 0, 108, 108, 110, 110, 119, 127, 128, 128, 133, 134, 146, 146, 151, 151, 156, 156, 159, 176, 183, 183, 183, 188, 188, 188, 190, 190, 197, 202, 207, 209, 210, 210, 215, 215, 228, 228, 239, 239, 270, 427, 443, 443, 443, 457, 457, 471, 471, 485, 497, 497, 512, 598, 598, 609, 609, 638, 650], "ζ = 1/3*": [83, 83, 86, 91, 91, 92, 120, 120, 130, 130, 134, 143, 143, 144, 146, 163, 163, 165, 169, 169, 171, 171, 171, 171, 173, 183, 183, 183, 196, 199, 199, 202, 202, 206, 207, 207, 224, 230, 230, 243, 262, 262, 437, 445, 445, 462, 462, 467, 477, 477, 477, 485, 485, 496, 604, 604, 604, 618, 634, 634], "ζ = 1/2": [75, 77, 78, 79, 112, 115, 117, 121, 125, 130, 132, 132, 142, 143, 146, 148, 163, 163, 164, 168, 169, 171, 173, 175, 179, 186, 187, 190, 193, 194, 198, 199, 202, 214, 215, 215, 219, 224, 224, 250, 252, 266, 436, 437, 455, 457, 469, 469, 471, 472, 476, 478, 494, 500, 602, 604, 604, 616, 635, 636]}, "(0, 0, ζ)": {"ζ = 0": [0, 0, 0, 108, 108, 110, 110, 119, 127, 128, 128, 133, 134, 146, 146, 151, 151, 156, 156, 159, 176, 183, 183, 183, 188, 188, 188, 190, 190, 197, 202, 207, 209, 210, 210, 215, 215, 228, 228, 239, 239, 270, 427, 443, 443, 443, 457, 457, 471, 471, 485, 497, 497, 512, 598, 598, 609, 609, 638, 650], "ζ = 1/4": [54, 54, 105, 113, 113, 117, 120, 120, 129, 130, 130, 136, 136, 136, 138, 143, 143, 156, 160, 160, 165, 166, 173, 173, 184, 184, 186, 189, 189, 191, 195, 204, 212, 212, 216, 219, 219, 232, 232, 236, 236, 260, 432, 439, 441, 441, 454, 454, 480, 484, 484, 497, 497, 505, 600, 600, 607, 607, 642, 649], "ζ = 1/2": [99, 99, 99, 99, 110, 110, 127, 127, 127, 127, 135, 135, 135, 135, 148, 148, 154, 154, 159, 159, 176, 176, 176, 176, 183, 183, 183, 183, 185, 185, 199, 199, 215, 215, 215, 215, 230, 230, 230, 230, 232, 232, 435, 435, 447, 447, 447, 447, 489, 489, 496, 496, 496, 496, 604, 604, 604, 604, 647, 647]}}, "density_of_states": {"bin_width_cm-1": 40, "percent_of_modes": [0, 2, 10, 18, 23, 14, 4, 0, 0, 0, 1, 12, 7, 0, 0, 8, 1]}, "mean_frequency_cm-1": 273, "mean_frequency_by_element_cm-1": {"Ru": 176, "B": 499}, "debye_temperature_of_the_mean_frequency_K": 523, "widest_gap_cm-1": 157, "branch_groups": [{"branches": 42, "range_cm-1": [0, 270], "kinetic_energy_percent": {"Ru": 98}}, {"branches": 12, "range_cm-1": [427, 512], "kinetic_energy_percent": {"B": 93}}, {"branches": 4, "range_cm-1": [598, 618], "kinetic_energy_percent": {"B": 97}}, {"branches": 2, "range_cm-1": [633, 650], "kinetic_energy_percent": {"B": 97}}], "zero_point_energy_meV_per_atom": 50.7, "vibrational_free_energy_meV_per_atom": {"50 K": 51, "100 K": 48, "200 K": 36, "298 K": 15, "600 K": -90, "1000 K": -287}, "vibrational_entropy_J_per_K_mol_atoms": {"50 K": 1.5, "100 K": 6.7, "200 K": 17.0, "298 K": 24.8, "600 K": 40.7, "1000 K": 53.0}, "isochoric_heat_capacity_J_per_K_mol_atoms": {"50 K": 4.1, "100 K": 11.3, "200 K": 18.1, "298 K": 21.0, "600 K": 23.8, "1000 K": 24.5}, "isochoric_specific_heat_at_298_K_J_per_g_K": 0.284, "mean_on_site_force_constant_N_per_m": {"Ru": 211, "B": 166}, "rms_displacement_along_one_axis_at_298_K_Å": {"Ru": 0.06, "B": 0.077}, "rms_displacement_along_one_axis_at_0_K_Å": {"Ru": 0.033, "B": 0.059}, "rms_displacement_by_axis_at_298_K_Å": {"Ru": {"c": 0.06, "perpendicular to c": 0.06}, "B": {"c": 0.082, "perpendicular to c": 0.074}}}, "measured": ["Measured: Debye temperature 470.2 K (polycrystal, calorimetric, T^3 term of low-temperature specific heat)."], "structure": {"cell": {"a": 7.46, "c": 4.703}, "sites": [["Ru", "2b", "1/3", "2/3", 0], ["Ru", "6c", 0.1214, 0.8786, 0.1712], ["Ru", "6c", 0.457, 0.543, 0.4977], ["B", "6c", 0.1897, 0.8103, 0.7607]], "relaxed_in": "r²SCAN", "starting_structure": "a measured one from the Crystallography Open Database"}, "ground_state": {"method": "r²SCAN", "program": "dft", "energy_above_hull_meV_per_atom": 72, "magnetic_order": "none"}, "notes_on_the_results": {"notes": ["The zone's boundary is listed only where a wave doubles the cell. The softest mode there has 96% of its kinetic energy on Ru, and moves the atoms mostly along c. Ru moves furthest."]}, "run_times": {"this_property": ["r²SCAN single point, 80 runs: from 25 s (20 atoms, 576 k-points) to 8.4 min (80 atoms, 144 k-points) on 16 vCPUs (AMD EPYC), summing to 5.2 h.", "phonopy, phonon spectrum and thermal properties from given force constants (20 atoms): 2 s on 4 vCPUs (AMD EPYC).", "phonopy, phonon density of states from given force constants (20 atoms): 2 s on 4 vCPUs (AMD EPYC).", "phonopy, phonon dispersion from given force constants (20 atoms): 2 s on 4 vCPUs (AMD EPYC).", "Together these used 84 vCPU-hours."]}}